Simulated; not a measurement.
{"formula": "ScIn(BO3)2", "space_group": "R-3", "property": "point defect", "of": {"defect": "interstitial O"}, "method": {"name": "r²SCAN supercell at one k-point, searched from several starting structures in PBEsol, corrected for its size, and set against HSE06's band edges", "program": "VASP 6.6.1, with our DFT code for the band edges and the permittivity, and pydefect 0.10.1 for the correction"}, "notes": ["Charges from +2 to −2 were calculated, in a supercell of 80 atoms whose images lie 9.6 Å apart. There, at one mean-value k-point, away from Γ, VASP relaxed 16 defect structures with PBEsol, and then, with r²SCAN, the best at each charge that the defect held. A relaxation stops, often at its first step in the second functional, once it is predicted to gain under 4 meV more in the first or 8 meV in the second, and that gain is counted. One that runs out of steps may have up to 50 meV left. The size correction (after Kumagai and Oba) uses a static permittivity of 10.4 to 10.9 by axis.", "The remaining notes are on the crystal's structure and ground state.", "The gap in r²SCAN is typically 20 to 30% too narrow, by our tests."], "caution": "Some of these results are doubtful; see the notes after them.", "values": {"host_band_gap_eV": 5.97, "stable_charges": [2, 1, 0, -2], "transition_levels": [{"charges": "+2/+1", "above_valence_band_eV": 0.21, "below_conduction_band_eV": 5.76}, {"charges": "+1/0", "above_valence_band_eV": 0.95, "below_conduction_band_eV": 5.03}, {"charges": "0/-2", "above_valence_band_eV": 2.65, "below_conduction_band_eV": 3.32}], "formation_energy_with_fermi_level_at_valence_band_top_eV": {"+2": 2.46, "+1": 2.67, "0": 3.62, "-1": 6.39, "-2": 8.93}, "formation_energy_with_fermi_level_in_mid_gap_eV": 2.96, "growth_for_these_energies": {"favours_the_defect": "most", "chemical_potentials_from_elements_at_0_K_eV": {"O": -1.1}, "in_equilibrium_with": ["O₂ gas at 1000 K and 1 bar"]}, "opposite_growth": {"chemical_potentials_from_elements_at_0_K_eV": {"O": -3.32}, "in_equilibrium_with": ["elemental In", "solid InBO₃ from the Materials Project", "solid Sc₃B₅O₁₂ from the Materials Project"], "adds_to_formation_energy_eV": 2.22}, "unpaired_electrons": {"+2": 0, "+1": 1, "0": 0, "-2": 0}}, "structure": {"cell": {"a": 4.804, "c": 15.387}, "sites": [["Sc", "3a", 0, 0, 0], ["In", "3b", 0, 0, 0.5], ["B", "6c", 0, 0, 0.2503], ["O", "18f", 0.0084, 0.2907, 0.7493]], "relaxed_in": "r²SCAN", "starting_structure": "a calculated one, made by putting other elements into a structure from the Materials Project or the Crystallography Open Database and relaxing it with the learned potential PET-OMat"}, "ground_state": {"method": "r²SCAN", "program": "our DFT code", "energy_above_hull_meV_per_atom": 0, "magnetic_order": "none"}, "notes_on_the_results": {"notes": ["Aligned by the mean electrostatic potential, HSE06's valence-band top lies 0.82 eV below r²SCAN's, and its conduction-band bottom 0.31 eV above r²SCAN's, whose gap is 4.85 eV with the supercell's settings. Unless it is said below, a deep level stays put while those edges move, so its depth changes by that edge's shift.", "The level (0/−2) takes more than one electron at once (negative U), and there the charge −1 lies 0.11 eV higher.", "At a charge of −2, it has 1 B at 1.45 Å, 1 Sc at 2.08 Å and 1 In at 2.15 Å, and one O atom has moved 0.9 Å away from it. At a charge of 0, it has 1 O at 1.43 Å. At a charge of +1, with one unpaired electron and 58% of the atoms' spin on two O, it has 1 O at 1.37 Å. At a charge of +2, it has 1 O at 1.37 Å and 1 B at 1.49 Å.", "From its element at 0 K, whatever else that would form, it costs 1.10 eV less.", "At a charge of 0 the defect can capture an electron from the conduction-band bottom, which frees 3.21 eV. Its luminescence isn't settled, since with the atoms held the charge of −1 didn't stay on the defect, so these numbers are only for information. The atoms then rearrange, by 22.6 amu^½ Å in mass-weighted distance, and give 3.56 eV to phonons, which is more than that, so it gives off no light. Of that relaxation, 0.20 eV is the correction for the cell's size, mostly for the ions' polarisation beyond it. The motion and its forces are only those within the cell. An atom moves by 1.5 Å or more, so that distance is too long if a like site lies nearer. By the forces that set off that motion, the phonons' mean energy is 10 meV, and so the Huang–Rhys factor is 362. The two states' parabolas cross 0.01 eV up, which is the classical barrier to capture without light. Any error in HSE06's gap passes into these energies. This capture is at the level (0/−1), 2.77 eV above the valence-band top and 3.21 eV below the conduction-band bottom. That isn't among the levels above, since the state at a charge of −1 misses being stable by 0.11 eV where it comes nearest. In that state, with one unpaired electron and 55% of the atoms' spin on one O, it has 1 B at 1.49 Å, 1 Sc at 2.14 Å and 1 In at 2.25 Å, and one O atom has moved 0.7 Å away from it.", "That near the valence-band top, and at so high a charge, (+2/+1) may not lie in the gap at all, given the error of the correction for the cell's size.", "O₂ is taken as no richer than at 1000 K and 1 bar, and all else is at 0 K. With the Fermi level less than 1.51 eV below the conduction-band bottom its energy is below zero, so it would form until it had pushed the Fermi level back.", "The level (+2/+1) lies inside r²SCAN's own valence band, and would leave the gap if it moved with that edge to HSE06's. By this method, the last hole at a charge of +2 is bound hardly more deeply, if at all, than one that traps itself in the perfect crystal, which gains 0.54 eV with its self-interaction avoided. So it may belong or pass to the host, and that charge may not be stable. Each charge's spin was chosen at a k-point that splits degenerate levels, and in PBEsol unless another came close there, so a higher one may be the true one. Only its likeliest places were calculated, so a lower one may have been missed. Only the nearest neighbours are listed, so longer bonds may be left out. HSE06 often makes so wide a gap too narrow, by a few tenths of an eV or, in the widest, by over 2 eV, so levels may lie further from one edge or both than is given, and one just inside the true gap may be missed. The edges' error also passes into the formation energies of charged states, and of those with a shallow or localised carrier."], "on_the_method": {"known_error": "This sort of defect wasn't checked systematically, but donors' levels deeper than 0.1 eV were 0.4 eV from measured ones on average, and anion vacancies' 0.6 eV; formation energies were 0.5 eV off for Schottky and Frenkel pairs, nearly all in halides, and a like calculation of neutral oxygen vacancies was 0.8 eV off."}}, "run_times": {"this_property": ["Our DFT code, r²SCAN single point (10 atoms, 100 k-points): 7 s on 4 vCPUs (Intel Xeon Platinum 8488C).", "Our DFT code, HSE06 single point with band energies (10 atoms, 4×4×4 k-mesh, bands at 1 k-point): 16 s on 16 vCPUs (AMD EPYC).", "Our DFT code, r²SCAN single point with band energies (10 atoms, 196 k-points, bands at 4 k-points): 6 s on 4 vCPUs (Intel Xeon).", "Our DFT code, r²SCAN DFPT Γ-point phonons, permittivity and Born charges with their ground state (10 atoms, 100 k-points, further k-points of its own for the field's response): 15 s on 16 vCPUs (AMD EPYC).", "pydefect, finite-size charge corrections, 17 runs: 2 to 3 s each on 4 vCPUs (AMD EPYC), summing to 39 s.", "Its runs, timed or not, include those on the perfect crystal, and any on an element, but not those behind its hull of competing phases."]}}